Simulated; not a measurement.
{"formula": "Ga4SnSb2Se", "space_group": "I-42m", "property": "piezoelectric response", "method": {"name": "r²SCAN+rVV10, from the Berry phases and stresses of strained cells, the Born charges and the vibrations at Γ, at 0 K, with the response to a field in r²SCAN", "program": "dft", "known_error": "In our tests of r²SCAN on three crystals like wurtzite, d₃₃ was 2 to 20% from the measured one, and a soft crystal's coefficients, or those whose electrons' and atoms' parts largely cancel, can be much further off."}, "notes": ["The coefficients are the independent ones of one domain, in Voigt's notation, with x along a and y in the plane of a and b. e is for a held strain, and d for a free crystal.", "The remaining notes are on the crystal's structure and ground state.", "The ground state's two gaps alone don't show whether spin–orbit coupling has inverted the bands.", "With spin–orbit coupling a gap in r²SCAN+rVV10 is usually too narrow, unless the bands are inverted, so it needn't be nearer the real one than the gap without."], "caution": "Some of these results are doubtful; see the notes after them.", "structure": {"cell": {"a": 6.032, "c": 12.081}, "sites": [["Ga", "8i", 0.2473, 0.2473, 0.3778], ["Sn", "2a", 0, 0, 0], ["Sb", "4d", 0, 0.5, 0.25], ["Se", "2b", 0, 0, 0.5]], "relaxed_in": "r²SCAN+rVV10", "starting_structure": "a calculated one from the Alexandria database"}, "values": {"largest_longitudinal_e_C_per_m2": 0.41, "largest_longitudinal_d_pC_per_N": 5.0, "largest_shear_d_pC_per_N": 9.3, "size_of_hydrostatic_d_pC_per_N": 0.0, "largest_longitudinal_g_mV_m_per_N": 31.0, "largest_thickness_coupling_k2_percent": 1.0, "largest_shear_thickness_coupling_k2_percent": 2.2, "largest_clamped_film_e31f_C_per_m2": 0.37, "largest_harvesting_figure_GPa": 0.9, "e_C_per_m2": {"e14": -0.37, "e36": -0.32}, "d_pC_per_N": {"d14": -9.3, "d36": -7.7}, "elastic_constants_GPa": {"C11": 82.2, "C12": 40.7, "C13": 38.6, "C33": 81.6, "C44": 39.6, "C66": 42.1}}, "ground_state": {"method": "r²SCAN+rVV10", "program": "dft", "energy_above_hull_meV_per_atom": 47, "magnetic_order": "none"}, "notes_on_the_results": {"notes": ["The longitudinal e is largest in size along (x, y, z) = (0.58, 0.58, 0.58), at −0.41 C/m². Of that, −0.90 comes from the electrons with the atoms held, and +0.49 from the atoms' shifts.", "A plate's most nearly longitudinal thickness vibration has a coupling k² of up to 1.0%, with the plate's normal along (x, y, z) = (0.58, 0.58, 0.58). Along it, the static permittivity with the cell held is 18.1, and the stiffness against stretching is 107 GPa. A shear thickness vibration's k² is up to 2.2%, with the normal along the lattice's [110]. Its motion is along (x, y, z) = (0.00, 0.00, 1.00), with an e of 0.37 C/m² in size and a stiffness at zero field of 39.6 GPa. The static permittivity along that normal is 17.5.", "In a film that its substrate holds in the plane, the transverse coefficient e₃₁,f, which is the charge on its faces for a stretch in the plane, is up to 0.37 C/m² in size, with the film's normal along a. With that normal, e₃₁,f is −0.37 C/m² for a stretch along (x, y, z) = (0.00, 0.71, 0.71), against +0.37 for one across that. Of the −0.37, −0.79 comes from the electrons with the atoms held, and +0.42 from the atoms' shifts, to which the vibration at 232 cm⁻¹ (61% Ga, 24% Sn and 15% Sb, by kinetic energy) gives +0.23. The harvesting figure e₃₁,f²/ε is up to 0.9 GPa, with the normal along a, where the film's relative permittivity is 17.5.", "In size, the largest longitudinal d is 5.0 pC/N, along (x, y, z) = (0.58, 0.58, 0.58). The largest voltage coefficient g of a plate with electrodes on its faces, which is d over the free crystal's permittivity, both along its normal, is 31.0 mV m/N, along (x, y, z) = (0.58, 0.58, 0.57). The largest shear coefficient of any cut is 9.3 pC/N in size, with the field along a, and the shear in the plane normal to the field. The crystal isn't polar, so an equal pressure on all sides gives no polarisation.", "Spin–orbit coupling may invert the bands, and these values, which leave it out, could then be far off.", "The remaining notes are on the crystal's structure and ground state.", "In r²SCAN+rVV10, a gap as narrow as this crystal's is often half the real one, or less."]}, "run_times": {"this_property": ["r²SCAN+rVV10 finite-difference Γ-point phonons with their ground state (8 atoms, 200 k-points): 2.8 min on 4 vCPUs (Intel Xeon 6975P-C).", "r²SCAN DFPT permittivity and Born charges with their ground state (8 atoms, 200 k-points, further k-points of its own for the field's response): 15 min on 4 vCPUs (AMD EPYC 7R43).", "r²SCAN+rVV10 single point with Berry-phase polarisation, 5 runs (8 atoms, 8×8×8 k-mesh): 73 s to 7.5 min each on 4 vCPUs, summing to 19 min.", "Together these used 2.5 vCPU-hours."]}}